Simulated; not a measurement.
{"formula": "FeTi(PO4)2", "space_group": "P1", "property": "refractive index and optical absorption", "method": {"name": "r²SCAN+U by independent particles, moved to HSE06's gap, without excitons, local fields, phonons or spin–orbit coupling", "program": "dft", "known_error": "We have no test on magnets, and in our tests on 54 other crystals with direct gaps over 1.2 eV, it missed the refractive index measured below the gap by 3% on average."}, "notes": ["In a magnet one shift for all transitions is crude, and those within an ion's own shell, which colour many such crystals, are missing.", "HSE06 can hold up moments and open a false gap in a compound that is really a metal, as many with one d electron or a mixed valence are.", "The onsets share the error of HSE06's gap. In our tests on 44 magnetic insulators of 3d metals, HSE06 missed the measured gap, mostly an edge of absorption, by 0.7 eV on average, and was usually too wide.", "The remaining notes are on the crystal's structure and ground state.", "In our tests on oxides, the gap in r²SCAN with a U missed measured ones by 0.5 eV on average, and was about as often too wide as too narrow.", "r²SCAN+U can choose the wrong magnetic order, or give one to a crystal that really has none.", "With a U, an order of the d orbitals can distort a crystal far more than it really does."], "caution": "The crystal's structure or ground state is in some doubt; see the notes after the results.", "structure": {"cell": {"a": 8.417, "b": 8.503, "c": 8.504, "alpha": 60.89, "beta": 61.22, "gamma": 61.18}, "sites": [["Fe", "1a", 0, 0, 0], ["Fe", "1a", 0.1384, 0.1376, 0.141], ["Fe", "1a", 0.4967, 0.4968, 0.497], ["Ti", "1a", 0.3497, 0.3487, 0.3492], ["Ti", "1a", 0.6394, 0.6409, 0.6428], ["Ti", "1a", 0.8539, 0.8535, 0.8535], ["P", "1a", 0.0409, 0.7401, 0.459], ["P", "1a", 0.2412, 0.5411, 0.9489], ["P", "1a", 0.455, 0.04, 0.7404], ["P", "1a", 0.5419, 0.9485, 0.2426], ["P", "1a", 0.7401, 0.456, 0.0422], ["P", "1a", 0.9451, 0.2434, 0.5411], ["O", "1a", 0.0373, 0.8978, 0.2709], ["O", "1a", 0.0811, 0.7373, 0.941], ["O", "1a", 0.1118, 0.309, 0.4912], ["O", "1a", 0.1818, 0.3898, 0.9739], ["O", "1a", 0.239, 0.5818, 0.4427], ["O", "1a", 0.2631, 0.0394, 0.8955], ["O", "1a", 0.3059, 0.4916, 0.1149], ["O", "1a", 0.3911, 0.9713, 0.1819], ["O", "1a", 0.4021, 0.5736, 0.7535], ["O", "1a", 0.4405, 0.2347, 0.5798], ["O", "1a", 0.4893, 0.1152, 0.3063], ["O", "1a", 0.5188, 0.8849, 0.6592], ["O", "1a", 0.5711, 0.7548, 0.4057], ["O", "1a", 0.5798, 0.4393, 0.2375], ["O", "1a", 0.6157, 0.9985, 0.8077], ["O", "1a", 0.658, 0.5162, 0.8872], ["O", "1a", 0.7393, 0.9426, 0.0831], ["O", "1a", 0.7481, 0.4047, 0.5715], ["O", "1a", 0.8031, 0.6196, 0.999], ["O", "1a", 0.8872, 0.6544, 0.5219], ["O", "1a", 0.8969, 0.2665, 0.0446], ["O", "1a", 0.9399, 0.0824, 0.7365], ["O", "1a", 0.9692, 0.185, 0.3904], ["O", "1a", 0.9976, 0.8044, 0.6209]], "relaxed_in": "r²SCAN+U (U = 2.5 eV on Fe and 1.4 eV on Ti)", "starting_structure": "a calculated one from the Materials Project"}, "values": {"refractive_index_at_long_wavelengths": 1.93, "electronic_permittivity": 3.74, "refractive_index_at_589_nm": 1.91, "refractive_index_at_589_nm_by_polarisation": {"at 51° from c": 1.9, "at 40° from b": 1.91, "at 29° from a": 1.92}, "birefringence_at_long_wavelengths": 0.174, "birefringence_at_589_nm": 0.016, "abbe_number": null, "onset_of_direct_absorption_at_1_per_μm_eV": 0.99, "onset_above_band_gap_eV": 0.01, "onset_of_direct_absorption_at_10_per_μm_eV": 3.9, "direct_absorption_at_589_nm_per_μm": 0, "efficiency_of_an_ideal_solar_cell_0.5_μm_thick_by_direct_absorption_percent": 13.3}, "ground_state": {"method": "r²SCAN+U", "program": "dft", "energy_above_hull_meV_per_atom": 19, "magnetic_order": "antiferromagnetic"}, "notes_on_the_results": {"notes": ["Every transition is moved up by 0.47 eV, which makes the least direct gap 0.99 eV, as in HSE06. That is also its band gap, to within 0.02 eV.", "The transition across r²SCAN+U's least direct gap is forbidden or nearly so: its Kane energy 2|p|²/m is under 0.01 eV. No transition at that point up to 3.0 eV higher has a mean Kane energy of 1 eV.", "Up to 8 eV, the mean ε₂, smoothed by 0.1 eV, has peaks of 1.4 at 1.1 eV, 2.8 at 4.6 eV and 1.9 at 7.5 eV.", "The mean index rises by 0.0815 from 656 to 486 nm, for an Abbe number of 11.2, which doesn't count, since the crystal absorbs at or near those wavelengths.", "The mean indices, the absorption, its onsets and the efficiency are from n and k averaged over the three principal polarisations, whose permittivities are the eigenvalues of the complex tensor. The electronic permittivity is the mean of those eigenvalues in the static limit, and so needn't be the mean index squared.", "Sunlight (AM1.5G) offers 49.2 mA/cm² above the band gap of 0.98 eV, of which a film 500 nm thick on a mirror, with no reflection at its front, absorbs 21.6. With only the radiative loss of a perfect absorber with that gap, a film's efficiency would be 13.3%.", "The remaining notes are on the crystal's structure and ground state.", "The crystal's structure is within 0.1 Å of space group R3.", "The crystal's relaxation began in space group R3 with 36 atoms in the primitive cell, and didn't keep that symmetry."]}, "run_times": {"this_property": ["HSE06 single point with band energies, 2 runs (72 atoms, 6 k-points, bands at 7 k-points, spin-polarised): 4.8 to 5.3 min each on 32 vCPUs (AMD EPYC).", "PBEsol+U single point, 2 runs (72 atoms, 4 k-points, spin-polarised): 13 to 28 s each on 16 vCPUs (AMD EPYC).", "PBEsol+U search for the lowest filling of the orbitals (72 atoms, 4 k-points, spin-polarised, light settings): 5.7 min on 16 vCPUs (AMD EPYC).", "r²SCAN+U single point with independent-particle optics (72 atoms, 72 k-points, 36-point k-mesh for the optics, 515 bands, k·p interpolation between the k-points, spin-polarised): 13 min on 16 vCPUs (AMD EPYC).", "r²SCAN+U single point with independent-particle optics (72 atoms, 72 k-points, 1 k-point for the optics, 149 empty bands, spin-polarised): 84 min on 16 vCPUs (AMD EPYC).", "Together these used 33 vCPU-hours."]}}